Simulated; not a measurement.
{"subject": "Diffusion of one N adatom on bare MgO(100)", "series": ["Adatoms on bare MgO(100), in which the adatom changes", "N adatoms on bare faces of compounds and semiconductors, in which the substrate changes"], "substrate": "The cell has Mg₄₈O₄₈ and one adatom, in 11.87 × 11.87 Å at 90°, and is 19.7 Å high. The slab was cut from the bulk crystal, with 3 planes, of which the lowest is held. Its back is bare. Its lattice constants are r²SCAN+rVV10's. The clean slab was relaxed in each semilocal method, also from one random shake, which found nothing lower by over 0.02 eV.", "method": {"r²SCAN+rVV10": "Plane-wave PAW in the DFT code, with a cutoff of 570 eV (the middle of a smooth one), 2 × 2 k-points shifted off Γ, Gaussian smearing of 0.01 eV extrapolated to zero, and a dipole correction. Spin is collinear, with a free moment. Each site and saddle is converged to 0.03 eV/Å on DFT's own forces, and each saddle's DFT curvature along its path is negative or nearly zero, unless a doubt says otherwise. Forces had an SCF tolerance of 1e-6 eV an atom, which is looser than the default. Each energy had the default, and the program's search for lower electronic states.", "rev-vdW-DF2": "Converged in the same way in the same cell, with a cutoff of 510 eV. Its points began at r²SCAN+rVV10's, and it had no search of its own for other sites or paths.", "PBEsol": "Converged in the same way in the same cell, with a cutoff of 510 eV. Its points began at r²SCAN+rVV10's, and it had no search of its own for other sites or paths.", "HSE06+D3(BJ)": "Single points on r²SCAN+rVV10's structures, at 510 eV, with the search for lower electronic states. D3 has its published weights, under which its coefficients can jump along a path, so the barriers are HSE06's without it. Only each route's highest saddle was repeated.", "search": "The learned potential PET-MAD-S v1.6.0 and then PET-OMat-S v1.0.0, corrected to this case's 68 r²SCAN+rVV10 points, proposed the structures. From 6 unlike places it found 3 sites and traced 6 paths between sites. Exchange with the surface's atoms isn't covered. Every energy here is DFT's, but which sites a saddle joins, and the stability of each point in other directions, rest on that corrected potential. Its last rounds also let routes stop at minima beneath the surface that lie above the lowest site, and those then count among its sites.", "left_out": "The energies have no zero-point or thermal part, and no spin–orbit coupling. The cell is neutral, and the surface has no defects but those named."}, "known_errors": ["Against 87 measured barriers on flat faces, mostly of metals, r²SCAN+rVV10's median error is 26% (0.08 eV), more often too high than too low, which misses our mark of 20%. Between cases that share an adatom or a substrate and differ by over 0.1 eV, it has the right order in 169 of 186 pairs, with a mean error of 47% of the mean difference. The measurements have errors too, and those of different laboratories sometimes differ severalfold. Only 9 of them aren't on metals (Ge(001), Si(001), TiO2(110), graphene), and there the median error is 31% (0.09 eV), or 26% in PBEsol.", "Against 26 measured adsorption energies of metal atoms, nearly all on metals, r²SCAN+rVV10's median error is 26% (0.53 eV; always guessing the measured median gives 15%), and it binds too strongly in 21. That misses our mark of 10%.", "A harder search from other starts, begun on another potential, was made for 19 random cases of this sort (4 slower ones, on the less symmetric faces above all, had not ended, and may do worse). It changed 1 of 18 barriers by over 0.03 eV (+0.12 eV), and 3 more had a value in only one of the searches. Rearranged structures are only met by chance, and it met one over 0.1 eV below the usual search's lowest in 4 of those cases. In one its lowest site was 0.1 eV (3%) lower.", "Thicker or wider slabs of this sort weren't tried with an adatom."], "meanings": "An adsorption energy is from the clean slab and the free atom, and is negative where the atom binds. A barrier for hopping is the highest saddle on the lowest route that was found from the adatom's lowest site to a copy of it, less that site's energy. A structure counts as rearranged, and not as a site, if an atom of the slab has left its place, or if the adatom lies over 2 Å below where it would touch the slab from above (by covalent radii).", "doubts": ["Some of these results are doubtful; see the notes after them."], "energies_eV": {"barrier for hopping, in the easiest direction": {"r²SCAN+rVV10": 0.751, "rev-vdW-DF2": 0.956, "PBEsol": 1.272, "HSE06": 0.862}, "adsorption energy": {"r²SCAN+rVV10": -0.924, "rev-vdW-DF2": -1.189, "PBEsol": -1.491, "HSE06+D3(BJ)": -0.986}}, "agreement_between_methods": ["The barrier for hopping spans 0.521 eV among these 4 methods, or 54% of their mean size.", "The adsorption energy spans 0.567 eV among these 4 methods, or 49% of their mean size.", "They agree on the sign of each energy that more than one of them gives."], "rates_per_second": {"about": "At 25, 100, 250 and 400 °C, for crossing one copy of that saddle from the site that its barrier counts from, by transition-state theory with no tunnelling or recrossing. Every method takes r²SCAN+rVV10's prefactors, which treat the adatom alone, on a held slab, as a quantum harmonic oscillator. The prefactors haven't been checked against measurements, and an error of 0.1 eV in a barrier changes a rate 49-fold at 25 °C and 5.6-fold at 400 °C.", "hopping, in the easiest direction": {"prefactor": "7.8e14, 6.4e14, 5.3e14, 4.9e14 (from vibrations of 10.2, 11.6 and 18.3 THz at the site, and 1.5 and 3.2 THz across the saddle)", "r²SCAN+rVV10": "1.6e2, 4.6e4, 3.1e7, 1.2e9", "rev-vdW-DF2": "5.4e-2, 7.8e1, 3.3e5, 3.4e7", "PBEsol": "2.5e-7, 4.2e-3, 3.0e2, 1.5e5", "HSE06": "2.1e0, 1.5e3, 2.6e6, 1.7e8", "fastest_over_slowest": "6.4e8, 1.1e7, 1.0e5, 8.0e3"}}, "routes_in_r²SCAN+rVV10": {"barrier for hopping, in the easiest direction": "Routes of this height span the whole plane. On the corrected potential one of them has 5 moves, of 1.7, 0.4, 0.5, 0.4 and 1.7 Å, and advances by (-3.0, 0.0) Å."}, "sites_and_saddles_in_r²SCAN+rVV10": {"lowest site": {"nearest_neighbours_A": "1 O at 1.47, 2 Mg at 2.11", "height_over_the_clean_slab's_outermost_atom_A": 1.17, "most_displaced_atom_of_the_slab": "O, by 0.20 Å", "adatom's_Bader_charge_e": -0.67, "adatom's_Hirshfeld_moment_muB": 0.73, "cell's_moment_muB": 1.0, "highest_filled_and_lowest_empty_level_at_the_sampled_k_points_from_the_vacuum_eV": {"r²SCAN+rVV10": [-4.05, -2.1], "HSE06+D3(BJ)": [-4.78, -1.57]}, "atoms_around_the_adatom_A": "N 0.00 0.00 0.00; O -0.84 0.00 -1.20; Mg 0.92 1.57 -1.08; Mg 0.92 -1.57 -1.08; O 2.39 0.00 -1.22; Mg -2.19 1.56 -1.20; Mg -2.19 -1.56 -1.20; O -0.65 2.98 -1.17; O -0.65 -2.98 -1.17; Mg -0.63 0.00 -3.32; O 0.83 1.48 -3.25; O 0.83 -1.48 -3.25; O -3.62 0.00 -1.17; O 2.35 2.99 -1.16; O 2.35 -2.99 -1.16; Mg 2.32 0.00 -3.27; O -2.13 1.48 -3.28; O -2.13 -1.48 -3.28"}, "saddle of the hop": {"energy_over_the_lowest_site_eV": 0.751, "nearest_neighbours_A": "1 Mg at 2.80, 2 O at 2.81, 1 Mg at 2.85", "height_over_the_clean_slab's_outermost_atom_A": 2.37, "most_displaced_atom_of_the_slab": "O, by 0.01 Å", "adatom's_Bader_charge_e": -0.12, "adatom's_Hirshfeld_moment_muB": 2.75, "cell's_moment_muB": 3.0, "highest_filled_and_lowest_empty_level_at_the_sampled_k_points_from_the_vacuum_eV": {"r²SCAN+rVV10": [-5.65, -3.39], "HSE06+D3(BJ)": [-6.27, -2.96]}, "adatom's_rough_share_of_the_motion_along_the_path": 1.0, "atoms_around_the_adatom_A": "N 0.00 0.00 0.00; Mg 0.00 1.44 -2.40; O 1.49 -0.05 -2.38; O -1.49 -0.05 -2.38; Mg 0.00 -1.53 -2.40; O 1.48 2.92 -2.37; O -1.49 2.92 -2.37; Mg 2.97 1.44 -2.41; Mg -2.97 1.44 -2.41; O 1.48 -3.01 -2.37; O -1.49 -3.01 -2.37; Mg 2.97 -1.53 -2.41; Mg -2.97 -1.53 -2.41"}, "other site 1": {"energy_over_the_lowest_site_eV": 0.73, "nearest_neighbours_A": "1 Mg at 2.46", "height_over_the_clean_slab's_outermost_atom_A": 2.4, "most_displaced_atom_of_the_slab": "Mg, by 0.01 Å", "adatom's_Bader_charge_e": -0.1, "adatom's_Hirshfeld_moment_muB": 2.77, "cell's_moment_muB": 3.0, "highest_filled_and_lowest_empty_level_at_the_sampled_k_points_from_the_vacuum_eV": {"r²SCAN+rVV10": [-5.59, -3.67]}, "atoms_around_the_adatom_A": "N 0.00 0.00 0.00; Mg -0.29 -0.27 -2.43; O 1.20 1.22 -2.40; O 1.19 -1.75 -2.40; O -1.78 1.22 -2.40; O -1.78 -1.75 -2.40; Mg 2.68 -0.26 -2.44; Mg -0.29 2.70 -2.44; Mg -0.29 -3.23 -2.44; Mg -3.26 -0.26 -2.44"}, "other site 2": {"energy_over_the_lowest_site_eV": 0.733, "nearest_neighbours_A": "1 Mg at 2.51", "height_over_the_clean_slab's_outermost_atom_A": 2.4, "most_displaced_atom_of_the_slab": "Mg, by 0.02 Å", "adatom's_Bader_charge_e": -0.11, "adatom's_Hirshfeld_moment_muB": 2.76, "cell's_moment_muB": 3.0, "highest_filled_and_lowest_empty_level_at_the_sampled_k_points_from_the_vacuum_eV": {"r²SCAN+rVV10": [-5.61, -3.59]}, "atoms_around_the_adatom_A": "N 0.00 0.00 0.00; Mg 0.03 -0.65 -2.43; O -1.46 0.84 -2.41; O 1.52 0.84 -2.41; Mg 0.03 2.32 -2.44; O -1.46 -2.13 -2.40; O 1.52 -2.13 -2.40; Mg -2.94 -0.65 -2.44; Mg 3.00 -0.65 -2.44"}}, "clean_surface": {"band_edges_on_a_Γ_centred_2x2_mesh_from_the_vacuum_eV": {"r²SCAN+rVV10": [-5.46, -1.36], "HSE06+D3(BJ)": [-6.11, -1.22]}, "the_same_at_the_k_points_of_the_adatom's_runs,_which_can_miss_the_edges": {"r²SCAN+rVV10": [-5.54, -1.15], "HSE06+D3(BJ)": [-6.19, -1.01]}}, "free_atom": {"moment_muB": {"r²SCAN+rVV10": 3.0, "rev-vdW-DF2": 3.0, "PBEsol": 3.0, "HSE06+D3(BJ)": 3.0}}, "notes_on_the_results": {"doubts": ["At the saddle of the hop the curvature along the estimated path is +0.28 eV/Å² in PBEsol, so it may be a shallow dip beside a slightly higher saddle.", "In r²SCAN+rVV10, rev-vdW-DF2, PBEsol and HSE06+D3(BJ) the spin differs between a site and its saddle. The barrier assumes that it changes freely, and a crossing of the two states elsewhere on the path could lie higher."]}, "run_times": ["r²SCAN+rVV10 relaxation of a clean slab (96 atoms): 101 s on 16 vCPUs (AMD EPYC).", "search for sites and paths on the learned potential PET-MAD-S v1.6.0 (97 atoms): 91 s on 8 vCPUs (Intel Xeon).", "r²SCAN+rVV10 single points that steer the search in the DFT code, 4 runs (97 atoms): 188 to 849 s each on 16 vCPUs (AMD EPYC, AMD EPYC 9755, Intel Xeon).", "search for sites and paths on the learned potential PET-OMat-S v1.0.0, corrected to the DFT points so far, 10 runs (97 atoms): 112 to 459 s each on 8 vCPUs (AMD EPYC, Intel Xeon).", "r²SCAN+rVV10 points that settle a minimum, and its search for lower states, in the DFT code, 3 runs (97 atoms): 368 to 629 s each on 16 vCPUs (AMD EPYC, Intel Xeon).", "r²SCAN+rVV10 points that settle a saddle, and its search for lower states, in the DFT code, 7 runs (97 atoms): 449 to 1,940 s each on 16 vCPUs (AMD EPYC, Intel Xeon).", "r²SCAN+rVV10 single point of a clean slab, with the search for lower states, in the DFT code (96 atoms): 78 s on 16 vCPUs (AMD EPYC).", "r²SCAN+rVV10 states of a free atom in the DFT code (1 atoms): 46 s on 8 vCPUs (AMD EPYC).", "r²SCAN+rVV10 single point of a clean slab, for its band edges, in the DFT code (96 atoms): 11 s on one H200.", "r²SCAN+rVV10 single points for the adatom's vibrations in the DFT code, 2 runs (97 atoms): 455 to 486 s each on 16 vCPUs (Intel Xeon).", "rev-vdW-DF2 relaxation of a clean slab, 2 runs (96 atoms): 23 to 86 s each on 16 vCPUs (AMD EPYC).", "rev-vdW-DF2 single point of a clean slab, with the search for lower states, in the DFT code (96 atoms): 56 s on 16 vCPUs (AMD EPYC).", "rev-vdW-DF2 states of a free atom in the DFT code (1 atoms): 34 s on 8 vCPUs (AMD EPYC).", "rev-vdW-DF2 points that settle a minimum, and its search for lower states, in the DFT code (97 atoms): 342 s on 16 vCPUs (Intel Xeon).", "rev-vdW-DF2 points that settle a saddle, and its search for lower states, in the DFT code, 2 runs (97 atoms): 338 to 341 s each on 16 vCPUs (AMD EPYC).", "PBEsol relaxation of a clean slab, 2 runs (96 atoms): 11 to 59 s each on 16 vCPUs (AMD EPYC).", "PBEsol single point of a clean slab, with the search for lower states, in the DFT code (96 atoms): 64 s on 16 vCPUs (AMD EPYC).", "PBEsol states of a free atom in the DFT code (1 atoms): 15 s on 8 vCPUs (AMD EPYC).", "PBEsol points that settle a minimum, and its search for lower states, in the DFT code (97 atoms): 190 s on 16 vCPUs (AMD EPYC).", "PBEsol points that settle a saddle, and its search for lower states, in the DFT code, 2 runs (97 atoms): 273 to 486 s each on 16 vCPUs (AMD EPYC, Intel Xeon).", "HSE06+D3(BJ) single point of a clean slab, with the search for lower states, in the DFT code (96 atoms): 37 s on one H200.", "HSE06+D3(BJ) states of a free atom in the DFT code (1 atoms): 25 s on 8 vCPUs (AMD EPYC).", "HSE06+D3(BJ) single point of a clean slab, for its band edges, in the DFT code (96 atoms): 11 s on one H200.", "HSE06+D3(BJ) single points, with the search for lower states, in the DFT code, 2 runs (97 atoms): 79 to 89 s each on one H100.", "r²SCAN+rVV10 points that settle a minimum, and its search for lower states, in the DFT code (97 atoms): 35 s on one H100.", "r²SCAN+rVV10 single points for the adatom's vibrations in the DFT code (97 atoms): 25 s on one H100.", "rev-vdW-DF2 points that settle a saddle, and its search for lower states, in the DFT code, 2 runs (97 atoms): 46 to 71 s each on one H100.", "PBEsol points that settle a saddle, and its search for lower states, in the DFT code, 2 runs (97 atoms): 35 to 76 s each on one H100."]}